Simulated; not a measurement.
{"formula": "Hf4NS5", "space_group": "C2/m", "property": "optical response and colour of a metal", "method": {"name": "r²SCAN", "program": "dft", "known_error": "In our tests on 21 metals, its reflectance near 633 nm missed the measured one by 4 percentage points in the median, but by 19 to 28 in copper, TiN and AuAl₂, and in an earlier test by 38 in VN."}, "notes": ["The spectrum is that of independent particles, without local fields or spin–orbit coupling. The free electrons' damping isn't calculated, but taken as 0.1 eV. The transitions between bands are smeared by 0.1 eV, and their lifetimes, which would smooth peaks and dips, are left out.", "A reflectance is a flat surface's at normal incidence, and the colour is that of its mirror reflection in daylight. They and ε are means over polarisations. The film is free-standing and has that mean ε, and the sunlight is AM1.5G. The sphere is far smaller than the wavelength, and a value for a range is a mean over photon energy.", "The lowest plasmon is taken as the first energy at which ε₁ rises through zero with an ε₂ under 2, or under 5 if that zero is sharp. The strongest peak of energy loss can lie far higher."], "structure": {"cell": {"a": 15.446, "b": 3.487, "c": 7.037, "beta": 102.9}, "sites": [["Hf", "4i", 0.1503, 0, 0.0786], ["Hf", "4i", 0.4994, 0, 0.2242], ["N", "2a", 0, 0, 0], ["S", "2c", 0, 0, 0.5], ["S", "4i", 0.3299, 0, 0.173], ["S", "4i", 0.3357, 0, 0.6641]], "relaxed_in": "r²SCAN", "starting_structure": "a calculated one from the Alexandria database"}, "values": {"unscreened_plasma_energy_of_free_electrons_eV": 2.63, "least_unscreened_plasma_energy_over_polarisations_eV": 1.27, "polarisation_of_plasmon_and_onset": "in the direction in which the crystal conducts best", "lowest_plasmon_eV": 1.38, "interband_onset_eV": null, "width_of_clear_window_above_plasmon_eV": 0.15, "reflectance_percent": {"450 nm": 38, "550 nm": 47, "633 nm": 47, "650 nm": 46}, "permittivity_at_633_nm": {"ε1": 13, "ε2": 20}, "interband_ε2": {"0.5 eV": 12, "0.75 eV": 3.6, "1 eV": 1.1, "1.25 eV": 0.8, "1.5 eV": 4.2, "2 eV": 20, "3 eV": 8.3, "5 eV": 5.1}, "colour_CIELAB": {"L*": 74, "a*": -1, "b*": 9, "C*": 9}, "sunlight_absorbed_by_an_opaque_piece_percent": 57, "daylight_through_a_10_nm_film_percent": 29, "width_of_hyperbolic_range_eV": 0.78, "absorption_of_a_small_sphere_in_water_um2_per_um3": {"400 to 700 nm": 17, "700 to 1350 nm": 6.2}, "mean_interband_ε2_from_800_to_2500_nm": 3.0}, "ground_state": {"method": "r²SCAN", "program": "dft", "energy_above_hull_meV_per_atom": 89, "magnetic_order": "none"}, "notes_on_the_results": {"notes": ["The free electrons' plasma energy is 2.63 eV (3.9 along b, 2.0 at 11° from a and 1.3 at 24° from c). The plasmon is given for light polarised in the direction in which the crystal conducts best. With the transitions between bands, the lowest plasmon lies at 1.38 eV, where that polarisation's ε₁ rises through zero and ε₂, with the free electrons' part, is 1.1.", "Up to 8 eV, the mean ε₂ of the transitions between bands has local peaks of 20 at 2.0 eV and 8.6 at 6.2 eV. For light polarised in the direction in which the crystal conducts best, the ε₂ of the transitions between bands is already over 1 at 0.3 eV, the lowest energy that is looked at, so no onset is given. But it falls under 1 higher up. Counting only energies below 5 eV, it stays there longest from 1.06 eV, and that stretch ends at 1.54 eV. It stays under 1 from the plasmon up to 1.54 eV, which is a clear window of 0.15 eV.", "At 633 nm, by axis, ε is 9.4 + 27i along a, 10 + 7.7i along b and 20 + 24i perpendicular to the ab plane. Depending on the polarisation, the reflectance runs from 34 to 54%, a contrast of 20 points.", "Between 0.5 and 5 eV, a small sphere of it in water absorbs with its most prominent peak at 1.26 eV, where its cross-section for each volume is 37 μm² per μm³ and ε is −3.5 + 1.2i for the polarisation that absorbs most. The sphere's plasmon needs ε₁ near −3.5 and a small ε₂.", "From 0.56 eV to 1.34 eV the crystal is hyperbolic: ε₁ is negative for one polarisation and positive for another, and in both larger in size than ε₂. The loss matters least at 1.00 eV, where ε is −14 + 2.8i along b and 12 + 0.54i nearly perpendicular to the ab plane. Its lower end is set by the positive ε₁, and just beyond it ε is 4.5 + 4.7i nearly perpendicular to the ab plane. Its upper end is set by the negative ε₁, and just beyond it ε is −0.89 + 1.1i along b."]}, "run_times": {"this_property": ["r²SCAN single point with independent-particle optics (10 atoms, 405 k-points, 145 bands, k·p interpolation between the k-points): 44 s on 16 vCPUs (AMD EPYC)."]}}